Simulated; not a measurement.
{"material": "amorphous SiO₂/largely crystalline HfO₂ with an oxide layer of 50% Al and 50% Ta, at 10.9×10¹⁴ cations/cm²", "family": "thinner and thicker dipole layers between amorphous silica and largely crystalline hafnia", "design": {"dopant": "Ta", "codopant": "Al", "share": 50, "cations": 12}, "added_cations_1e14_per_cm2": {"Al": 5.44, "Ta": 5.44}, "method": "Learned potentials made this structure. NEP89 quenched the two films, and PET-MAD relaxed them, and then, with every mass set to 25 u, melted the middle of the stack at 5000 K, held it at 3200 K for 4.5 ps, cooled it to 1400 K in 9 ps and then to 100 K, and relaxed it. r²SCAN at 500 eV (PAW, Γ point, dipole correction) then relaxed it for up to 12 steps, towards 0.12 eV/Å. Atoms tagged 0 stayed where the potentials put them, and those tagged 2 moved as one body. The undoped stacks' and crystalline oxides' values were calculated beforehand in the DFT code, with the same PAW files. A threshold shift is the vacuum step of a blank, which is the same stack with a layer of HfO₂, less this stack's. The blank's layer has as many cations as this one. What HSE06 adds to the blank is taken from a blank with eight. No cell was tested for whether bonds still join the silica to the hafnia.", "check_against_measurements": "At this dose the method failed its check. With La, Al and Y, mean shifts from the blank were 0.37 V off, where predicting no shift gives 0.29, though the three came out in the measured order. From the stack with no layer, which wasn't the check's zero, they were 0.20 V off. The measured values were interpolated or scaled from other doses, and the other elements and quantities are unchecked at this one. Measured with Al alone, in other stacks: +40 mV for each 10¹⁴/cm² (Suarez-Segovia et al., IEEE Electron Device Letters), and +0.12 V for 0.56 nm of its oxide (Zheng et al., IEEE Transactions on Electron Devices, 2022). Measured with Ta alone, in other stacks: about +0.1 V from a cap of unknown dose (Sato et al., VLSI Symposium 2008).", "limits": "There is no silicon channel, gate metal or fixed charge, and the layer was put at the interface by hand. The potentials have no explicit long-range electrostatics. PET-MAD's energies favour large dipoles more than r²SCAN's do, so it probably exaggerates differences between layers. The slab's free faces can set its gap. The melt's height is fixed by an assumed volume for each oxide, which the added thickness mostly repeats.", "note": "This is one small glass. Its step scatters from glass to glass by 0.6 to 1.2 V, depending on the layer, so only the mean of many is a prediction. A state's shares are as the DFT code divides it among the atoms, and another division would give other shares.", "zero_of_the_shifts": "The blank only adds HfO₂ to HfO₂, which should shift nothing, yet its vacuum step lies 0.41 ± 0.05 V from that of the stack with no layer, for an unknown cause. So the zero of these shifts is unsure by about that much, and those from the blank were mostly more negative than the measured ones.", "threshold_shift_of_all_cells_V": {"mean": 0.024, "standard_error": 0.073, "cells": 128, "mean_from_the_stack_with_no_layer": 0.434}, "r2SCAN": {"vacuum_step_hafnia_less_silica_eV": -2.519, "slab_gap_eV": 3.509, "highest_filled_state_shares": {"Si": 0.04, "O": 0.95, "Hf": 0.0, "Ta": 0.0, "Al": 0.01}, "lowest_empty_state_shares": {"Si": 0.02, "O": 0.4, "Hf": 0.03, "Ta": 0.55, "Al": 0.01}, "threshold_shift_V": -0.043, "largest_force_left_eV_per_angstrom": 0.108, "dopants": {"Al": {"effective_coordination_number": 4.09, "oxygen_bond_angstrom": 1.788, "share_of_its_oxygens_on_Si": 0.47, "share_of_its_oxygens_on_Hf": 0.16}, "Ta": {"effective_coordination_number": 4.55, "oxygen_bond_angstrom": 1.905, "share_of_its_oxygens_on_Si": 0.4, "share_of_its_oxygens_on_Hf": 0.24}}, "Si_O_Si_bridges": 38, "oxygens_on_one_Si": 20, "O_O_bonds": 0}, "structure_from_the_learned_potentials": {"cell_angstrom": [10.5, 10.5, 30.0], "elements": "Si O O O O O Si Si Si O O Si O O O O Si O Si O O Si Si O O O Si O O Si O O Si Si O Si O Si O O Si Si Si O O O O O Si O O O O O O O O O Si O O O Si O Si O Si O O O Si O Hf Hf Hf O O O O O O O O O O O O Hf Hf Hf O O Hf Hf Hf O Hf Hf O Hf Hf O O O O O Hf O O O Hf Hf O Hf O O O Hf O Hf O O O O O O O O Hf O O O O O O Hf Hf Hf O Hf O O O O Ta O O O Ta O O Al O O O O O O O O Al O Al O O O O Al Ta O O Al Ta O O Ta O Al Ta O", "tags": "111000101110100101011000000101000111100011001001010100101011011010010101222211222112211111121122212121211122111121112212211112222212212122211122111111111111111111111111111111111111", "positions_angstrom": [[9.741, 5.537, 10.988], [8.938, 5.356, 9.631], [5.064, 9.308, 9.712], [1.648, 9.165, 5.383], [3.771, 7.743, 5.005], [7.476, 1.032, 5.646], [6.422, 9.405, 13.496], [8.667, 5.42, 8.059], [8.082, 2.874, 17.356], [1.62, 2.206, 12.56], [4.97, 5.706, 12.528], [5.131, 8.196, 5.792], [9.471, 9.07, 11.646], [7.151, 5.95, 7.94], [3.136, 3.356, 6.949], [5.87, 9.9, 12.067], [9.757, 3.975, 6.037], [9.687, 3.953, 11.61], [4.71, 3.02, 6.921], [5.801, 1.131, 10.168], [1.941, 4.468, 9.018], [0.182, 9.459, 5.999], [2.316, 7.725, 5.702], [6.136, 0.165, 7.669], [9.752, 8.157, 5.662], [8.655, 4.036, 7.226], [6.038, 0.501, 6.109], [3.386, 0.299, 11.249], [9.465, 2.635, 5.232], [2.162, 5.681, 10.078], [4.958, 1.707, 5.983], [1.26, 6.576, 5.282], [10.224, 6.617, 5.847], [4.522, 9.595, 11.215], [3.588, 3.85, 13.605], [5.684, 2.71, 9.975], [7.627, 8.31, 13.391], [5.891, 5.716, 6.951], [1.317, 1.88, 8.25], [0.708, 3.971, 6.754], [6.269, 10.37, 9.249], [4.072, 4.415, 12.122], [0.189, 0.71, 8.409], [9.818, 6.382, 7.418], [2.38, 7.042, 13.847], [0.458, 9.828, 7.575], [9.933, 0.17, 5.283], [7.124, 3.356, 10.274], [9.016, 1.282, 6.0], [4.676, 3.313, 11.128], [6.062, 6.858, 5.777], [10.42, 0.518, 9.947], [9.345, 1.273, 7.62], [4.539, 5.926, 7.842], [3.106, 6.926, 9.591], [2.402, 7.455, 7.312], [9.038, 6.47, 12.1], [9.585, 5.311, 5.109], [2.531, 0.83, 12.504], [2.752, 5.011, 11.428], [4.741, 8.423, 7.363], [2.867, 6.507, 17.518], [9.066, 7.998, 12.707], [5.104, 2.772, 8.465], [5.205, 2.42, 17.534], [5.697, 9.625, 5.286], [1.774, 3.389, 7.819], [0.697, 6.132, 10.637], [5.662, 4.224, 6.351], [6.52, 3.399, 17.619], [3.788, 7.325, 8.119], [7.749, 10.016, 9.684], [4.462, 4.457, 24.555], [7.962, 9.709, 24.573], [6.212, 1.792, 23.458], [7.962, 0.677, 23.181], [6.057, 9.869, 21.305], [4.511, 7.441, 19.287], [6.213, 8.415, 24.942], [4.463, 3.204, 22.97], [7.966, 8.458, 22.988], [1.637, 10.059, 13.005], [9.835, 8.512, 17.973], [6.21, 5.604, 24.987], [6.208, 0.358, 24.994], [2.74, 2.006, 21.209], [6.195, 2.461, 21.192], [2.731, 6.215, 19.663], [4.424, 8.773, 20.907], [6.23, 6.176, 19.567], [0.606, 5.805, 18.819], [4.462, 0.676, 23.173], [9.443, 6.007, 19.86], [0.892, 3.187, 20.862], [4.461, 9.711, 24.57], [0.961, 0.678, 23.174], [0.962, 4.458, 24.56], [8.118, 2.981, 20.729], [4.464, 8.456, 22.986], [2.786, 0.718, 19.536], [7.96, 4.456, 24.558], [8.455, 2.133, 18.814], [2.712, 0.361, 24.991], [5.311, 8.76, 16.997], [6.133, 7.269, 21.35], [0.872, 0.033, 19.501], [2.713, 7.046, 23.467], [9.708, 3.165, 24.933], [1.674, 8.008, 19.246], [9.803, 4.37, 20.935], [4.353, 3.307, 20.831], [0.917, 8.904, 20.866], [9.715, 8.417, 24.943], [7.627, 8.833, 20.905], [9.99, 7.221, 21.297], [5.716, 0.964, 17.256], [7.962, 5.932, 23.175], [9.711, 1.795, 23.462], [4.426, 10.107, 19.275], [9.713, 7.048, 23.468], [2.714, 5.605, 24.988], [9.746, 1.915, 21.343], [9.438, 9.687, 20.692], [7.386, 9.854, 18.931], [2.372, 4.521, 20.756], [2.713, 3.165, 24.926], [0.957, 3.204, 22.976], [9.713, 0.36, 24.995], [2.712, 1.794, 23.456], [7.961, 3.205, 22.973], [2.78, 7.275, 21.372], [9.712, 5.605, 24.988], [0.963, 5.929, 23.174], [2.568, 0.844, 17.501], [0.962, 8.455, 22.986], [9.377, 10.274, 18.698], [0.962, 9.712, 24.569], [6.212, 7.047, 23.466], [6.211, 3.163, 24.927], [0.865, 7.39, 17.393], [7.644, 4.758, 19.883], [4.636, 5.032, 20.006], [4.463, 5.93, 23.169], [2.712, 8.417, 24.94], [4.16, 7.181, 13.448], [1.575, 1.067, 15.206], [4.276, 2.463, 18.932], [0.266, 6.044, 15.917], [0.697, 9.926, 14.618], [0.589, 4.857, 13.78], [9.862, 2.837, 14.352], [0.294, 3.341, 12.911], [7.918, 7.318, 19.515], [4.571, 6.417, 15.232], [10.28, 7.963, 13.854], [3.647, 1.162, 13.703], [7.908, 1.961, 16.019], [1.192, 2.609, 18.924], [8.697, 1.325, 11.996], [5.178, 8.631, 14.172], [0.78, 6.539, 14.264], [6.873, 0.244, 14.247], [8.089, 2.952, 11.638], [9.335, 3.846, 16.934], [6.052, 6.054, 17.586], [7.372, 3.025, 13.257], [1.524, 3.402, 15.974], [10.422, 4.259, 15.51], [3.054, 2.548, 14.817], [9.517, 0.097, 14.415], [2.709, 9.876, 21.145], [5.793, 10.011, 18.125], [8.194, 1.616, 14.197], [4.257, 2.81, 16.207], [3.887, 8.269, 11.885], [4.649, 7.053, 16.956], [1.308, 8.74, 15.942], [9.01, 10.489, 10.803], [1.102, 1.87, 17.178], [10.13, 0.781, 17.092]]}, "structure_after_r2SCAN": {"cell_angstrom": [10.5, 10.5, 30.0], "elements": "Si O O O O O Si Si Si O O Si O O O O Si O Si O O Si Si O O O Si O O Si O O Si Si O Si O Si O O Si Si Si O O O O O Si O O O O O O O O O Si O O O Si O Si O Si O O O Si O Hf Hf Hf O O O O O O O O O O O O Hf Hf Hf O O Hf Hf Hf O Hf Hf O Hf Hf O O O O O Hf O O O Hf Hf O Hf O O O Hf O Hf O O O O O O O O Hf O O O O O O Hf Hf Hf O Hf O O O O Ta O O O Ta O O Al O O O O O O O O Al O Al O O O O Al Ta O O Al Ta O O Ta O Al Ta O", "tags": "111000101110100101011000000101000111100011001001010100101011011010010101222211222112211111121122212121211122111121112212211112222212212122211122111111111111111111111111111111111111", "positions_angstrom": [[9.8, 5.369, 10.986], [8.986, 5.277, 9.626], [5.228, 9.136, 9.704], [1.648, 9.165, 5.383], [3.771, 7.743, 5.005], [7.476, 1.032, 5.646], [6.543, 9.214, 13.502], [8.667, 5.42, 8.059], [8.332, 2.51, 17.348], [1.727, 1.966, 12.482], [5.133, 5.503, 12.507], [5.131, 8.196, 5.792], [9.532, 8.874, 11.621], [7.151, 5.95, 7.94], [3.136, 3.356, 6.949], [6.007, 9.729, 12.069], [9.757, 3.975, 6.037], [9.775, 3.773, 11.583], [4.71, 3.02, 6.921], [5.846, 1.014, 10.128], [1.964, 4.432, 9.039], [0.182, 9.459, 5.999], [2.316, 7.725, 5.702], [6.136, 0.165, 7.669], [9.752, 8.157, 5.662], [8.655, 4.036, 7.226], [6.038, 0.501, 6.109], [3.505, 0.066, 11.19], [9.465, 2.635, 5.232], [2.224, 5.629, 10.101], [4.958, 1.707, 5.983], [1.26, 6.576, 5.282], [10.224, 6.617, 5.847], [4.671, 9.394, 11.202], [3.696, 3.659, 13.588], [5.735, 2.595, 9.947], [7.754, 8.122, 13.423], [5.891, 5.716, 6.951], [1.317, 1.88, 8.25], [0.708, 3.971, 6.754], [6.349, 10.269, 9.213], [4.168, 4.263, 12.106], [0.189, 0.71, 8.409], [9.818, 6.382, 7.418], [2.549, 6.807, 13.872], [0.458, 9.828, 7.575], [9.933, 0.17, 5.283], [7.185, 3.208, 10.294], [9.016, 1.282, 6.0], [4.733, 3.138, 11.13], [6.062, 6.858, 5.777], [10.466, 0.457, 9.948], [9.345, 1.273, 7.62], [4.539, 5.926, 7.842], [3.101, 6.908, 9.593], [2.402, 7.455, 7.312], [9.082, 6.266, 12.12], [9.585, 5.311, 5.109], [2.652, 0.609, 12.439], [2.886, 4.934, 11.413], [4.741, 8.423, 7.363], [3.154, 6.109, 17.44], [9.174, 7.797, 12.702], [5.104, 2.772, 8.465], [5.459, 1.98, 17.496], [5.697, 9.625, 5.286], [1.774, 3.389, 7.819], [0.757, 6.0, 10.717], [5.662, 4.224, 6.351], [6.753, 2.979, 17.635], [3.788, 7.325, 8.119], [7.84, 9.927, 9.629], [4.761, 3.912, 24.501], [8.262, 9.164, 24.519], [6.511, 1.247, 23.404], [8.261, 0.132, 23.126], [6.368, 9.315, 21.288], [4.82, 6.96, 19.216], [6.513, 7.87, 24.888], [4.762, 2.659, 22.916], [8.265, 7.913, 22.933], [1.803, 9.813, 12.964], [10.156, 8.116, 18.029], [6.509, 5.059, 24.933], [6.508, -0.187, 24.94], [3.037, 1.503, 21.167], [6.482, 1.983, 21.136], [3.02, 5.724, 19.585], [4.72, 8.264, 20.858], [6.526, 5.661, 19.47], [0.936, 5.386, 18.768], [4.761, 0.131, 23.119], [9.746, 5.509, 19.771], [1.189, 2.681, 20.814], [4.761, 9.166, 24.516], [1.261, 0.133, 23.119], [1.261, 3.913, 24.506], [8.406, 2.504, 20.691], [4.764, 7.911, 22.932], [3.082, 0.221, 19.488], [8.26, 3.911, 24.504], [8.738, 1.704, 18.763], [3.011, -0.184, 24.937], [5.675, 8.347, 16.985], [6.444, 6.719, 21.288], [1.16, -0.425, 19.527], [3.013, 6.502, 23.413], [10.008, 2.62, 24.879], [2.023, 7.58, 19.207], [10.111, 3.88, 20.861], [4.632, 2.823, 20.778], [1.212, 8.413, 20.831], [10.014, 7.872, 24.889], [7.941, 8.293, 20.847], [10.264, 6.703, 21.234], [6.006, 0.537, 17.223], [8.262, 5.387, 23.121], [10.01, 1.25, 23.408], [4.748, 9.638, 19.258], [10.013, 6.503, 23.414], [3.013, 5.06, 24.934], [10.029, 1.414, 21.282], [9.735, 9.195, 20.704], [7.698, 9.414, 18.939], [2.662, 4.019, 20.689], [3.012, 2.62, 24.871], [1.257, 2.66, 22.922], [10.012, -0.185, 24.94], [3.011, 1.249, 23.402], [8.261, 2.66, 22.919], [3.082, 6.744, 21.314], [10.011, 5.06, 24.934], [1.263, 5.384, 23.12], [2.815, 0.327, 17.464], [1.262, 7.91, 22.932], [9.682, 9.878, 18.726], [1.261, 9.166, 24.515], [6.512, 6.502, 23.412], [6.51, 2.618, 24.873], [1.179, 7.046, 17.355], [7.942, 4.268, 19.83], [4.921, 4.532, 19.92], [4.763, 5.385, 23.115], [3.011, 7.872, 24.886], [4.321, 6.974, 13.438], [1.83, 0.758, 15.157], [4.523, 1.978, 18.887], [0.47, 5.739, 15.905], [0.873, 9.623, 14.573], [0.772, 4.609, 13.749], [10.051, 2.591, 14.315], [0.429, 3.131, 12.854], [8.209, 6.814, 19.416], [4.849, 6.157, 15.165], [10.434, 7.719, 13.811], [3.807, 0.959, 13.597], [8.181, 1.628, 16.004], [1.495, 2.124, 18.878], [8.784, 1.134, 11.987], [5.282, 8.462, 14.175], [0.938, 6.284, 14.245], [7.023, 0.042, 14.252], [8.166, 2.77, 11.637], [9.542, 3.546, 16.957], [6.324, 5.585, 17.489], [7.524, 2.821, 13.29], [1.737, 3.062, 15.957], [10.635, 3.948, 15.51], [3.27, 2.296, 14.782], [9.726, -0.142, 14.336], [3.015, 9.372, 21.116], [6.122, 9.599, 18.116], [8.377, 1.377, 14.15], [4.494, 2.415, 16.191], [4.064, 8.054, 11.872], [4.957, 6.667, 16.929], [1.492, 8.427, 15.903], [9.095, 10.311, 10.78], [1.4, 1.426, 17.116], [10.427, 0.338, 17.064]]}, "run_times": ["melt and quench of 2 cells with the learned potential PET-MAD, 64 runs (180 atoms): 3,320 to 6,117 s each on 4 vCPUs (AMD EPYC, Intel Xeon).", "r²SCAN relaxation, 128 runs (180 atoms): 128 to 906 s each on 16 vCPUs (AMD EPYC, Intel Xeon).", "HSE06 single point, 4 runs (180 atoms): 454 to 671 s each on 16 vCPUs (AMD EPYC)."]}